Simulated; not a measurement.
{"formula": "Sr2ScRuO6", "space_group": "C2/m", "property": "band gap and magnetic moments under pressure", "method": {"name": "r²SCAN, from cells of slightly less and more volume with the shape and atoms relaxed, at 0 K", "program": "dft", "known_error": "In our tests of r²SCAN on nine mostly stiff crystals without moments, the gap's dE/d ln V was on average 1.0 eV from the measured one and its dE/dP 7 meV per GPa, though a soft crystal's error per GPa can be many times that, and those tests say nothing of a magnet's slopes."}, "notes": ["The remaining notes are on the crystal's structure and ground state.", "r²SCAN can choose the wrong magnetic order, or give one to a crystal that really has none."], "caution": "Some of these results are doubtful; see the notes after them.", "values": {"gap_slope_with_pressure_meV_per_GPa": -7.2, "gap_slope_with_log_volume_eV": 1.18, "least_direct_gap_slope_with_log_volume_eV": 0.75, "log_moment_slope_with_log_volume": 0.15, "hydrostatic_bulk_modulus_GPa": 165}, "structure": {"cell": {"a": 9.744, "b": 5.624, "c": 5.665, "beta": 125.4}, "sites": [["Sr", "4i", 0.2494, 0, 0.7463], ["Sc", "2a", 0, 0, 0], ["Ru", "2d", 0, 0.5, 0.5], ["O", "4i", 0.2583, 0, 0.2051], ["O", "8j", 0.0279, 0.2572, 0.2866]], "relaxed_in": "r²SCAN", "starting_structure": "a calculated one, made by putting other elements into a structure from the Materials Project or the Crystallography Open Database and relaxing it with the learned potential PET-OMat"}, "ground_state": {"method": "r²SCAN", "program": "dft", "energy_above_hull_meV_per_atom": 0, "band_gap_eV": 0.78, "magnetic_order": "antiferromagnetic"}, "notes_on_the_results": {"notes": ["With 2% less and more volume (steps of 0.02 in ln V), and the shape and atoms relaxed, in the same magnetic order, the pressure changes by +3.45 and −3.17 GPa, which is a bulk modulus of 165 GPa. Each 1% of volume changes a by 0.34%, b by 0.34% and c by 0.30%, and the angles too.", "The r²SCAN gap changes by −23 meV when squeezed and by +25 meV when stretched, so dE/d ln V is 1.18 eV and dE/dP is −7.2 meV per GPa.", "The least direct gap changes by −15 meV when squeezed and by +15 meV when stretched, so its dE/d ln V is 0.75 eV and its dE/dP is −4.5 meV per GPa.", "The integral of the spin density's size, which is 0.30 μB per atom, changes by −0.31% when squeezed and by +0.30% when stretched, so d ln m/d ln V is 0.15.", "A slope of under 1 eV in the volume is within the method's error, so even its sign is unsure.", "The remaining notes are on the crystal's structure and ground state.", "In its magnetic order, a distortion shifts atoms by up to 0.05 Å, which is averaged out in the structure that is given.", "Without a U, the gap in r²SCAN of a compound with moments on an open d shell can be several times too narrow.", "The ground state leaves out spin–orbit coupling, which is strong on Ru, and can change or remove the moments, and with them the order and any gap."]}, "run_times": {"this_property": ["r²SCAN relaxation in a fixed cell, 11 runs (20 atoms, 150 k-points, spin-polarised): from 19 s (1 step) to 54 s (5 steps) on 16 vCPUs (AMD EPYC), summing to 7.2 min.", "r²SCAN single point with band energies, 3 runs (20 atoms, 150 k-points, spin-polarised): from 31 s (bands at 64 k-points) to 62 s (bands at 84 k-points) on 16 vCPUs, summing to 2.1 min.", "Together these used 2.5 vCPU-hours."]}}